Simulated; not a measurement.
{"formula": "CuGe12Si16P3", "space_group": "P1", "property": "band gap", "method": {"name": "HSE06, without phonons or spin–orbit coupling, but for the values that name the coupling", "program": "dft", "known_error": "In our tests on 80 compounds of Cu or Ag, HSE06 missed the measured gap by 0.35 eV on average, and was usually too narrow."}, "notes": ["Coordinates of k are in the reciprocal axes of the conventional cell."], "values": {"band_gap_eV": 0.59, "gap_type": "indirect", "valence_top_at": "Γ", "conduction_bottom_at": "zone-boundary point k = (0.5, 0, 0)", "least_direct_gap_eV": 0.8, "least_direct_gap_at": "Γ", "band_gap_with_spin_orbit_eV": 0.58}, "structure": {"cell": {"a": 6.719, "b": 10.271, "c": 10.274, "alpha": 81.73, "beta": 83.77, "gamma": 70.95}, "sites": [["Cu", "1a", 0.0025, 0.0008, -0.0011], ["Ge", "1a", 0.3537, 0.8012, 0.3449], ["Ge", "1a", 0.3541, 0.6704, 0.7226], ["Ge", "1a", 0.3643, 0.2878, 0.852], ["Ge", "1a", 0.486, 0.1821, 0.4218], ["Ge", "1a", 0.4929, 0.5605, 0.2978], ["Ge", "1a", 0.4986, 0.0463, 0.8004], ["Ge", "1a", 0.8581, 0.6127, 0.9139], ["Ge", "1a", 0.8601, 0.3513, 0.6588], ["Ge", "1a", 0.8801, 0.9806, 0.8011], ["Ge", "1a", 0.9755, 0.3707, 0.8706], ["Ge", "1a", 0.9828, 0.1142, 0.605], ["Ge", "1a", 0.9866, 0.5002, 0.486], ["Si", "1a", 0.3584, 0.0408, 0.5968], ["Si", "1a", 0.359, 0.5483, 0.0939], ["Si", "1a", 0.3618, 0.168, 0.2119], ["Si", "1a", 0.3629, 0.4191, 0.4711], ["Si", "1a", 0.4845, 0.4311, 0.6757], ["Si", "1a", 0.4899, 0.8114, 0.5496], ["Si", "1a", 0.5006, 0.312, 0.0503], ["Si", "1a", 0.5027, 0.9304, 0.1684], ["Si", "1a", 0.861, 0.7349, 0.5354], ["Si", "1a", 0.8641, 0.1051, 0.3976], ["Si", "1a", 0.8716, 0.8633, 0.153], ["Si", "1a", 0.8713, 0.4782, 0.2801], ["Si", "1a", 0.9752, 0.8718, 0.36], ["Si", "1a", 0.9745, 0.7547, 0.7368], ["Si", "1a", 0.9838, 0.6295, 0.1183], ["Si", "1a", 0.9862, 0.2481, 0.2291], ["P", "1a", 0.3529, 0.9194, 0.9779], ["P", "1a", 0.4792, 0.6939, 0.9305], ["P", "1a", 0.8644, 0.2235, 0.0376]], "relaxed_in": "r²SCAN", "starting_structure": "a calculated one from the Open Quantum Materials Database"}, "ground_state": {"method": "r²SCAN", "program": "dft", "energy_above_hull_meV_per_atom": 70, "band_gap_eV": 0.25, "magnetic_order": "none"}, "notes_on_the_results": {"notes": ["The gap with spin–orbit coupling is HSE06's, less the 0.01 eV that the coupling takes from the gap in r²SCAN on this structure."]}, "run_times": {"this_property": ["HSE06 single point with band energies, 2 runs (32 atoms, 18 k-points): 89 s (bands at 10 k-points) and 3.1 min (bands at 7 k-points) on 32 vCPUs.", "r²SCAN+SOC single point with band energies (32 atoms, 32 k-points, with a search for the band edges over many further k-points): 5.3 min on 16 vCPUs (AMD EPYC).", "Together these used 3.8 vCPU-hours.", "Of these, the runs added for a study of the band edges with spin–orbit coupling (methods run: r²SCAN+SOC) used 85 vCPU-minutes.", "A calculation may also rest on runs that weren't added for it."]}}